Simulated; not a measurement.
{"formula": "Ca2Mg(BO3)2", "space_group": "C2/m", "property": "lattice thermal conductivity", "of": {"temperature_K": 300}, "method": {"name": "the phonons' Boltzmann equation with three-phonon, four-phonon and isotope scattering, and wave-like tunnelling between branches, on forces from r²SCAN", "program": "The DFT code, phono3py 4.13 and FourPhonon 1.3, with our own scripts for the force constants", "known_error": "In our test of r²SCAN near 300 K on 44 crystals that are bonded in three dimensions, it lay typically 13% above single crystals' measured values and 50% above polycrystals', and one in ten was off by a factor of 2."}, "notes": ["The crystal is taken as perfectly ordered, and any mixing of its elements on one kind of site, as in a solid solution, would usually lower the conductivity, and greatly if their masses differ widely.", "The conductivity is a mean over directions, for the perfect lattice as it is at 0 K, whether or not that survives to this temperature.", "The force constants were fitted to the forces in 128 randomly displaced supercells, with Born charges found by perturbation theory with r²SCAN.", "The strongest bonds set the cubic forces' share, which says little of a loosely held atom.", "The carriers' medians are weighted by the heat that each mode carries, and that of the free path needn't be the product of the other two. These medians follow whichever modes still carry the heat, so more scattering can raise them.", "Branches are counted from the lowest at each wavevector.", "The phonons' mesh has 810 wavevectors, and a listed mode's share of the heat is that of all its equivalent wavevectors together. The modes nearest Γ also stand for the longer waves that the mesh misses, so their shares, and those of the lowest frequencies, depend on the mesh. The four-phonon rates are sampled at random, so the lifetime and share of a mode that is scattered mostly that way can be far off.", "Tunnelling between branches is in the conductivity, and is left out of the shares of the heat and of the medians.", "An element's sites are numbered in the order in which the structure lists them.", "Wavevectors q are in the reciprocal axes of the conventional cell.", "The remaining notes are on the crystal's structure and ground state.", "The gap in r²SCAN is typically 20 to 30% too narrow, by our tests."], "structure": {"cell": {"a": 8.684, "b": 5.056, "c": 5.887, "beta": 118.44}, "sites": [["Ca", "4i", 0.2046, 0, 0.6808], ["Mg", "2a", 0, 0, 0], ["B", "4i", 0.4467, 0, 0.24], ["O", "4i", 0.2696, 0, 0.1384], ["O", "8j", 0.0401, 0.2663, 0.2872]], "relaxed_in": "r²SCAN", "starting_structure": "a calculated one, made by putting other elements into a structure from the Materials Project or the Crystallography Open Database and relaxing it with the learned potential PET-OMat"}, "values": {"conductivity_W_per_m_K": 3.9, "conductivity_by_axis_W_per_m_K": {"a": 4.0, "b": 4.1, "c": 3.6}, "principal_conductivities_W_per_m_K": [3.5, 4.0, 4.1], "isotopically_pure_conductivity_W_per_m_K": 4.0, "conductivity_in_100_nm_grains_W_per_m_K": 3.3, "conductivity_by_axis_within_one_100_nm_grain_W_per_m_K": {"a": 3.4, "b": 3.7, "c": 3.0}, "frequency_below_which_heat_is_carried_in_100_nm_grains_cm-1": {"50%": 118, "90%": 330}, "percent_of_heat_by_the_lowest_three_branches_in_100_nm_grains": 57, "lattice_thermal_diffusivity_mm2_per_s": 1.5, "isochoric_heat_capacity_MJ_per_m3_K": 2.66, "heat_carriers": {"median_free_path_nm": 6.3, "median_speed_km_per_s": 4.0, "median_lifetime_ps": 1.4, "percent_of_heat_capacity_that_carries_half_the_heat": 1.6}, "frequency_below_which_heat_is_carried_cm-1": {"50%": 98, "90%": 306}, "percent_of_heat_by_frequency_cm-1": {"0 to 50": 15, "50 to 100": 37, "100 to 150": 15, "150 to 200": 9, "200 to 250": 8, "250 to 300": 6, "300 to 350": 4, "350 to 400": 3, "over 400": 4}, "percent_of_heat_by_branch": {"1": 18, "2": 26, "3": 19, "4": 4, "5": 4, "6": 2, "7 to 33": 27}, "modes_that_carry_the_most_heat": [{"branch": 2, "at": "q = (0, 0, 1/9)", "equivalent_wavevectors": 2, "frequency_cm-1": 32, "speed_km_per_s": 4.5, "lifetime_ps": 37, "percent_of_heat": 3.5}, {"branch": 3, "at": "q = (0, 0, 1/9)", "equivalent_wavevectors": 2, "frequency_cm-1": 52, "speed_km_per_s": 7.2, "lifetime_ps": 10, "percent_of_heat": 2.5}, {"branch": 3, "at": "q = (1/5, 0, −1/9)", "equivalent_wavevectors": 2, "frequency_cm-1": 68, "speed_km_per_s": 8.4, "lifetime_ps": 6.0, "percent_of_heat": 2.2}, {"branch": 2, "at": "q = (0, 1/9, 1/9)", "equivalent_wavevectors": 4, "frequency_cm-1": 52, "speed_km_per_s": 5.1, "lifetime_ps": 9.2, "percent_of_heat": 2.0}, {"branch": 3, "at": "q = (0, 1/9, 0)", "equivalent_wavevectors": 2, "frequency_cm-1": 69, "speed_km_per_s": 8.7, "lifetime_ps": 5.2, "percent_of_heat": 2.0}, {"branch": 2, "at": "q = (1/5, 0, −1/9)", "equivalent_wavevectors": 2, "frequency_cm-1": 39, "speed_km_per_s": 4.8, "lifetime_ps": 16, "percent_of_heat": 2.0}, {"branch": 3, "at": "q = (1/5, 0, 0)", "equivalent_wavevectors": 2, "frequency_cm-1": 80, "speed_km_per_s": 9.0, "lifetime_ps": 4.5, "percent_of_heat": 1.9}, {"branch": 3, "at": "q = (0, 1/9, 1/9)", "equivalent_wavevectors": 4, "frequency_cm-1": 72, "speed_km_per_s": 7.7, "lifetime_ps": 3.3, "percent_of_heat": 1.6}], "heat_capacity_weighted_anharmonic_linewidth_percent_of_frequency": 3.4, "cubic_forces_at_classical_thermal_displacements_percent_of_harmonic": 13, "four_phonon_percent_of_heat_carrying_phonons_scattering": 17, "tunnelling_percent_of_conductivity": 15}, "ground_state": {"method": "r²SCAN", "program": "dft", "energy_above_hull_meV_per_atom": 7, "magnetic_order": "none"}, "notes_on_the_results": {"notes": ["The direction of the lowest principal value lies 4° from the normal to a and b.", "The conductivity would be 21% higher without four-phonon scattering, and 1% lower in the relaxation-time approximation.", "Our own correction for the longest sound waves, which phono3py's mesh samples poorly, gives 11% of the conductivity.", "The grains' walls are taken to scatter every phonon. The conductivity in grains includes 0.57 W/(m K) of tunnelling, which was calculated again with the walls' scattering added to the modes' widths. The values by axis within one grain include tunnelling.", "Tunnelling isn't calculated again for the mean values without four-phonon scattering and with one isotope of each element, but is held at 0.57 W/(m K).", "By the fitted force constants, the lowest optical mode at Γ is 106 cm⁻¹, with 89% of its kinetic energy on O (89% on O2); and the lowest mode of the waves that double the cell, at the zone-boundary point q = (1, 0, 0), is 41 cm⁻¹, with 55% of its kinetic energy on O (46% on O2) and 41% on Ca. A mode can be low because its atoms are heavy, so these shares needn't show which atom is held most loosely.", "A separate calculation of its harmonic spectrum, by frozen waves, found no imaginary mode at its own wavevectors."]}, "run_times": {"this_property": ["Drawing of randomly displaced supercells: 3 s on 4 vCPUs (Intel Xeon).", "r²SCAN single point, 118 runs: from 7 s (33 atoms, 6 k-points) to 26 s (55 atoms, 2×2×2 k-mesh) on 4 vCPUs (AMD EPYC), summing to 29 min.", "r²SCAN single point, 14 runs (55 atoms): from 8 s (9 k-points) to 11 s (12 k-points) on 16 vCPUs (AMD EPYC), summing to 2.2 min.", "r²SCAN DFPT permittivity and Born charges with their ground state (11 atoms, 84 k-points, further k-points of its own for the field's response): 9 s on 16 vCPUs (AMD EPYC).", "phono3py and FourPhonon, phonon Boltzmann transport with three-phonon scattering and randomly sampled four-phonon processes, after a fit of force constants to given forces (11 atoms, 810 three-phonon q-points): 5.8 min on 16 vCPUs (AMD EPYC).", "Together these used 4.1 vCPU-hours."]}}